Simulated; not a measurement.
{"formula": "CdAl2Se4", "space_group": "I-4", "property": "effective masses", "method": {"name": "r²SCAN+rVV10 without spin–orbit coupling or phonons, as the bare bands' conductivity masses, averaged over each edge's carriers at 300 K", "program": "The DFT code and BoltzTraP2 26.3.1", "known_error": "In our tests against HSE06 with spin–orbit coupling, r²SCAN's mean masses were 8% off for the electrons of 12 semiconductors and 13% off for the holes of nine, which were mostly too light."}, "notes": ["A carrier's mass is the harmonic mean over directions.", "The distance to the next band is the least at one k-point, among the states within 0.1 eV of the edge.", "Spin–orbit coupling splits a degenerate valence top, and can make the holes' density-of-states mass lighter.", "The remaining notes are on the crystal's structure and ground state.", "The gap in r²SCAN+rVV10 is typically 20 to 30% too narrow, by our tests."], "caution": "The crystal's structure or ground state is in some doubt; see the notes after the results.", "values": {"electron_mass_mₑ": 0.22, "electron_masses_by_direction_mₑ": {"in the ab plane": 0.19, "along c": 0.33}, "electron_density_of_states_mass_mₑ": 0.22, "effective_density_of_conduction_states_at_300_K_per_cm3": 2.6e+18, "conduction_bottom_at": "Γ", "distance_to_the_next_conduction_band_eV": 0.75, "hole_mass_mₑ": 1.6, "hole_masses_by_direction_mₑ": {"in the ab plane": 1.8, "along c": 1.2}, "hole_density_of_states_mass_mₑ": 8.2, "effective_density_of_valence_states_at_300_K_per_cm3": 5.9e+20, "valence_top_at": "Γ", "distance_to_the_next_valence_band_eV": 0.0}, "structure": {"cell": {"a": 5.774, "c": 10.72}, "sites": [["Cd", "2a", 0, 0, 0], ["Al", "2b", 0, 0, 0.5], ["Al", "2c", 0, 0.5, 0.25], ["Se", "8g", 0.2343, 0.228, 0.3623]], "relaxed_in": "r²SCAN+rVV10", "starting_structure": "a measured one from the Crystallography Open Database"}, "ground_state": {"method": "r²SCAN+rVV10", "program": "dft", "energy_above_hull_meV_per_atom": 0, "magnetic_order": "none"}, "notes_on_the_results": {"notes": ["Two bands meet at the valence top.", "The remaining notes are on the crystal's structure and ground state.", "Learned potentials relaxed some other structures of this formula and put them higher, and DFT didn't calculate them, so one may still be lower."]}, "run_times": {"this_property": ["r²SCAN+rVV10 single point with band energies (7 atoms, 4×4×4 k-mesh, bands at 48 k-points): 16 s on 4 vCPUs (AMD EPYC).", "r²SCAN+rVV10 single point with band energies, 5 runs (7 atoms, 4×4×4 k-mesh): from 11 s (bands at 262 k-points) to 16 s (bands at 320 k-points) on 16 vCPUs (AMD EPYC), summing to 64 s.", "BoltzTraP2, band interpolation and Boltzmann transport (7 atoms, 4 bands, 835 irreducible k-points): 27 s on 4 vCPUs (Intel Xeon).", "Together these used 20 vCPU-minutes."]}}